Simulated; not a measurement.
{"formula": "NbSeBr3", "space_group": "P2/c", "property": "Bader charges", "method": {"name": "r²SCAN+rVV10, with Bader's analysis of the density", "program": "our DFT code", "known_error": "In our tests on over 100 crystals, our DFT code's and VASP's mean charges of an element differed by 0.01 e in the median, and by about 0.3 e at most, in perchlorates, where our DFT code's match a calculation with all the electrons."}, "notes": ["Sites are numbered by element in the order of the structure's list, and are given only where an element's atoms differ by 0.05 e or more.", "A Bader charge is not an oxidation state: in a salt it's usually smaller, and in an alloy it also counts how the atoms share the space.", "Our own script averages the atoms' charges, and gives any maximum of the density on a bond between two like atoms of a non-metal or metalloid to those atoms."], "caution": "The crystal's structure or ground state is in some doubt; see the notes after the results.", "values": {"mean_charges_e": {"Nb": 1.74, "Se": -0.22, "Br": -0.51}, "charges_of_unlike_sites_e": {"Br1": -0.53, "Br2": -0.48, "Br3": -0.51}, "mean_basin_volumes_Å3": {"Nb": 13.0, "Se": 28.3, "Br": 33.0}}, "structure": {"cell": {"a": 6.604, "b": 6.921, "c": 12.538, "beta": 99.07}, "sites": [["Nb", "4g", 0.0709, 0.142, 0.15], ["Se", "4g", 0.1637, 0.4143, 0.2996], ["Br", "4g", 0.1566, 0.1877, 0.5439], ["Br", "4g", 0.2556, 0.0639, 0.8074], ["Br", "4g", 0.3648, 0.2962, 0.0736]], "relaxed_in": "r²SCAN+rVV10", "starting_structure": "a calculated one from the Materials Project"}, "ground_state": {"method": "r²SCAN+rVV10", "program": "our DFT code", "energy_above_hull_meV_per_atom": 0, "magnetic_order": "none"}, "notes_on_the_results": {"notes": ["The remaining notes are on the crystal's structure and ground state.", "At its size, the gap in r²SCAN+rVV10 is typically 20 to 40% too narrow, by our tests, and can be under half the real one."]}, "run_times": {"this_property": ["Our DFT code, r²SCAN+rVV10 single point with Bader charges (20 atoms, 72 k-points): 18 s on 16 vCPUs (AMD EPYC)."]}}